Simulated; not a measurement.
{"formula": "Sc4Cu2AgAl", "space_group": "R-3m", "property": "Bader charges", "method": {"name": "r²SCAN, with Bader's analysis of the density", "program": "our DFT code", "known_error": "In our tests on over 100 crystals, our DFT code's and VASP's mean charges of an element differed by 0.01 e in the median, and by about 0.3 e at most, in perchlorates, where our DFT code's match a calculation with all the electrons."}, "notes": ["A Bader charge is not an oxidation state: in a salt it's usually smaller, and in an alloy it also counts how the atoms share the space.", "Our own script averages the atoms' charges, and gives any maximum of the density on a bond between two like atoms of a non-metal or metalloid to those atoms.", "Electrons between the atoms, as in an electride, count as an atom's unless the density has a maximum there."], "values": {"mean_charges_e": {"Sc": 1.47, "Cu": -1.43, "Ag": -1.73, "Al": -1.29}, "mean_basin_volumes_Å3": {"Sc": 12.0, "Cu": 23.1, "Ag": 28.0, "Al": 25.1}}, "structure": {"cell": {"a": 4.693, "c": 23.162}, "sites": [["Sc", "6c", 0, 0, 0.124], ["Sc", "6c", 0, 0, 0.375], ["Cu", "6c", 0, 0, 0.2435], ["Ag", "3a", 0, 0, 0], ["Al", "3b", 0, 0, 0.5]], "relaxed_in": "r²SCAN", "starting_structure": "a calculated one from the Alexandria database"}, "ground_state": {"method": "r²SCAN", "program": "our DFT code", "energy_above_hull_meV_per_atom": 27, "magnetic_order": "none"}, "run_times": {"this_property": ["Our DFT code, r²SCAN single point with Bader charges (8 atoms, 784 k-points): 23 s on 4 vCPUs (AMD EPYC)."]}}